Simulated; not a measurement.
{"formula": "SnRuTe", "space_group": "P2_1/c", "property": "Mössbauer parameters", "of": {"nucleus": "99Ru"}, "method": {"name": "r²SCAN", "program": "dft", "known_error": "In our tests its isomer shifts missed 11 measured ones by 0.06 mm/s on average, of a range of 1.9."}, "notes": ["The parameters are for atoms at rest. Velocities are for the γ ray of 89.4 keV. The coupling is eQVzz, for the excited level's tabulated quadrupole moment Q of +231 mb (Stone, IAEA, INDC(NDS)-0833, 2021).", "The isomer shift is against Ru metal, from the density at the nucleus by a straight line that is fitted to the measured shifts of 11 sites. Four of those are complex ions, which we calculated in salts of our own choice. We haven't compared this nucleus's calculated couplings with measured ones.", "Spin–orbit coupling is left out, which can move the gradients at and beside Sn and Te. In our tests it moved some heavy elements' by next to nothing, and Bi's in Bi₂Se₃ by over half.", "Where the asymmetry is near 1, the signs and Vzz's axis say little."], "caution": "The crystal's structure or ground state is in some doubt; see the notes after the results.", "values": {"sites": {"Ru": {"isomer_shift_mm_per_s": -0.62, "quadrupole_coupling_mm_per_s": 0.98, "Vzz_1e21_V_per_m2": 12.6, "asymmetry": 0.92, "Vzz_axis": "along a"}}}, "structure": {"cell": {"a": 6.459, "b": 6.762, "c": 6.815, "beta": 118.01}, "sites": [["Sn", "4e", 0.1508, 0.162, 0.2991], ["Ru", "4e", 0.262, 0.5064, 0.5023], ["Te", "4e", 0.3403, 0.6281, 0.1752]], "relaxed_in": "r²SCAN", "starting_structure": "a calculated one from the Alexandria database"}, "ground_state": {"method": "r²SCAN", "program": "dft", "energy_above_hull_meV_per_atom": 21, "magnetic_order": "none"}, "notes_on_the_results": {"notes": ["By Löwdin's projections, Ru's d orbitals hold 7.57 electrons, and dxy + dx²−y² − (dxz + dyz)/2 − dz² is +0.21, with z along the axis of Vzz. These counts move charge from anions to cations, so they compare only between sites with like neighbours, and to about 0.03 electron. A positive imbalance makes Vzz more positive, but uneven p orbitals, which aren't counted, often outweigh it.", "The remaining notes are on the crystal's structure and ground state.", "In r²SCAN, a gap as narrow as this crystal's is often half the real one, or less."]}, "run_times": {"this_property": ["r²SCAN single point with electric field gradients (12 atoms, 144 k-points): 24 s on 4 vCPUs (AMD EPYC).", "r²SCAN single point (12 atoms, 144 k-points): 37 s on 4 vCPUs (AMD EPYC).", "Together these used 4.1 vCPU-minutes."]}}